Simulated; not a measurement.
{"formula": "Ba2VO(PO4)2", "space_group": "C2/c", "property": "dielectric response", "method": {"name": "r²SCAN+U (U = 1 eV on V) finite displacements for the vibrations and the Born charges, by forces and Berry phases, and HSE06 perturbation theory for the electronic permittivity, at 0 K, in its magnetic order", "program": "dft", "known_error": "In our tests of this method on magnetic insulators in which HSE06 gave a value, most of them with a U, the electronic permittivity was typically 5% from the measured one (12 crystals, whose mean errors reached 10%), and the static one typically 7% (15, many measured at room temperature, whose mean errors reached 21%)."}, "notes": ["Perturbation theory here doesn't take r²SCAN with spin, so the electronic permittivity is HSE06's, on the same structure.", "The indices and the reflectance, at normal incidence, hold well below the gap and above the vibrations, and the polarisability is by Clausius and Mossotti's relation. A single permittivity is a mean over directions, and the single index and the reflectance follow from the mean electronic permittivity. The principal indices are listed lowest first, and the birefringence is their spread.", "Tensors have x along a and y in the plane of a and b, and a Born tensor is that of the atom at its site's listed position, with a row for each direction of the field. An element's sites are numbered in the structure's order.", "The listed frequencies are harmonic, at Γ and transverse, with each degenerate set given once. Stability away from Γ wasn't calculated.", "The remaining notes are on the crystal's structure and ground state.", "A measured crystal that otherwise matches it is reported with a distortion to a lower symmetry, which the calculated one lacks.", "r²SCAN+U can choose the wrong magnetic order, or give one to a crystal that really has none.", "A U can give moments to a compound with one d electron that really has none, as it does the metal SrVO₃, and VO₂, whose ions really pair."], "caution": "The crystal's structure or ground state is in some doubt; see the notes after the results.", "structure": {"cell": {"a": 17.633, "b": 5.483, "c": 9.453, "beta": 110.28}, "sites": [["Ba", "8f", 0.1628, 0.0183, 0.3271], ["V", "4e", 0, 0.5655, 0.25], ["P", "8f", 0.1306, 0.4687, 0.5743], ["O", "4e", 0, 0.8626, 0.25], ["O", "8f", 0.0557, 0.4008, 0.4351], ["O", "8f", 0.1037, 0.4867, 0.7149], ["O", "8f", 0.1693, 0.2901, 0.0581], ["O", "8f", 0.1909, 0.2571, 0.6016]], "relaxed_in": "r²SCAN+U (U = 1 eV on V)", "starting_structure": "a measured one from the Crystallography Open Database"}, "values": {"static_permittivity": 8.59, "electronic_permittivity": 2.81, "ionic_permittivity": 5.78, "refractive_index": 1.68, "principal_refractive_indices": [1.655, 1.68, 1.691], "birefringence": 0.037, "reflectance_below_the_gap": 0.064, "electronic_polarisability_Å3_per_formula_unit": 19.2, "static_permittivity_tensor": [[9.21, 0, -0.58], [0, 8.14, 0], [-0.58, 0, 8.42]], "electronic_permittivity_tensor": [[2.83, 0, -0.02], [0, 2.74, 0], [-0.02, 0, 2.85]], "born_charges_e": [{"site": "Ba", "mean": 2.72, "tensor": [[2.68, 0.14, -0.07], [0.25, 2.87, 0.14], [-0.02, 0.06, 2.62]]}, {"site": "V", "mean": 3.51, "tensor": [[3.83, 0, 0.18], [0, 2.92, 0], [-0.51, 0, 3.78]]}, {"site": "P", "mean": 3.59, "tensor": [[3.64, -0.03, -0.46], [-0.14, 3.01, -0.31], [0.37, 0.32, 4.12]]}, {"site": "O1", "mean": -1.48, "tensor": [[-1.3, 0, -0.13], [0, -2.39, 0], [-0.08, 0, -0.76]]}, {"site": "O2", "mean": -1.84, "tensor": [[-1.4, 0.14, -0.65], [0.17, -1.05, 0.35], [-0.93, 0.17, -3.07]]}, {"site": "O3", "mean": -1.9, "tensor": [[-2.54, -0.11, 0.97], [-0.17, -1.2, 0.11], [0.98, -0.06, -1.97]]}, {"site": "O4", "mean": -1.73, "tensor": [[-1.62, 0.52, 0.18], [0.38, -2.0, -0.18], [0.03, -0.1, -1.56]]}, {"site": "O5", "mean": -1.86, "tensor": [[-2.03, 0.41, 0], [0.31, -1.9, 0.1], [-0.14, 0.12, -1.65]]}], "infrared_active_frequencies_cm-1": [73, 78, 88, 91, 95, 116, 121, 137, 149, 165, 172, 201, 204, 230, 237, 285, 293, 314, 347, 403, 420, 443, 448, 485, 528, 530, 572, 579, 647, 648, 932, 933, 959, 967, 1014, 1017, 1080, 1087, 1093], "permittivity_that_each_adds": [0.02, 0.4, 0.34, 0.64, 0.48, 0.7, 0.0, 0.83, 0.31, 0.01, 0.16, 0.07, 0.01, 0.12, 0.01, 0.02, 0.31, 0.0, 0.3, 0.1, 0.0, 0.16, 0.0, 0.11, 0.03, 0.02, 0.01, 0.04, 0.01, 0.02, 0.04, 0.2, 0.0, 0.09, 0.11, 0.01, 0.09, 0.01, 0.0], "other_optical_frequencies_cm-1": [40, 68, 82, 88, 95, 105, 108, 119, 127, 128, 145, 157, 160, 184, 191, 214, 228, 251, 282, 307, 337, 359, 362, 434, 447, 458, 460, 536, 538, 569, 595, 630, 674, 936, 942, 958, 961, 973, 1031, 1070, 1096, 1111], "highest_polar_longitudinal_frequency_cm-1": 1142}, "ground_state": {"method": "r²SCAN+U", "program": "dft", "energy_above_hull_meV_per_atom": 0, "magnetic_order": "ferromagnetic", "kind_of_order_is_decided_in_this_method": false}, "notes_on_the_results": {"notes": ["Of the 5.78 that the ions add to the mean permittivity, 0.83 comes from the vibration at 137 cm⁻¹ (kinetic energy 58% O, 27% Ba and 15% P), 0.70 from that at 116 cm⁻¹ (47% O and 37% Ba) and 0.64 from that at 91 cm⁻¹ (52% O, 29% Ba and 17% V). The lowest vibration that adds 0.1 or more is at 78 cm⁻¹ (66% Ba and 25% O), and adds 0.40. The polar vibrations' mean frequency, weighted by what each adds and taken over inverse squares, is 124 cm⁻¹.", "The lowest optical vibration's kinetic energy is 72% Ba and 19% O, and the highest one's 59% O and 41% P.", "The structure's symmetry forbids piezoelectricity.", "For comparison, the crystal was relaxed again and calculated wholly in PBEsol, with a U of 2.4 eV on V. Its volume there is 1.7% smaller. That gives a mean electronic permittivity of 3.14 and a static one of 9.68, with the lowest vibration at 40 cm⁻¹. That relaxation, and any run in PBEsol with phonons or Berry phases, count in this record's times, but not in its values.", "The remaining notes are on the crystal's structure and ground state.", "The crystal's relaxation began in space group C2 with 28 atoms in the primitive cell, and ended within 0.03 Å of the higher symmetry of space group C2/c.", "The magnetic order is undecided, since the lowest states are too close to rank with confidence."]}, "run_times": {"this_property": ["r²SCAN+U finite-difference Γ-point phonons with their ground state (28 atoms, 36 k-points, spin-polarised): 30 min on 16 vCPUs (AMD EPYC).", "r²SCAN+U single point with Berry-phase polarisation, 43 runs (28 atoms, 108 k-points, spin-polarised): 3.6 to 8.9 min each on 16 vCPUs (AMD EPYC), summing to 3.6 h.", "HSE06 single point (28 atoms, 10 k-points, spin-polarised): 3.2 min on 16 vCPUs (AMD EPYC).", "HSE06 DFPT permittivity and Born charges with their ground state (28 atoms, 10 k-points, spin-polarised): 16 min on 32 vCPUs (AMD EPYC).", "PBEsol+U single point, 2 runs (28 atoms, 24 k-points, spin-polarised): 23 to 35 s each on 4 vCPUs (AMD EPYC).", "PBEsol+U single point (28 atoms, 108 k-points, spin-polarised): 34 s on 16 vCPUs (AMD EPYC).", "PBEsol+U search for the lowest filling of the orbitals (28 atoms, 9 k-points, spin-polarised, light settings): 15 s on 4 vCPUs (AMD EPYC).", "PBEsol+U relaxation (28 atoms, 24 k-points, spin-polarised, 7 steps): 20 s on 16 vCPUs (AMD EPYC).", "PBEsol+U single point with band energies, 2 runs (28 atoms, 108 k-points, spin-polarised): 31 s (bands at 25 k-points) and 39 s (bands at 66 k-points) on 16 vCPUs (AMD EPYC).", "PBEsol+U DFPT Γ-point phonons, permittivity and Born charges with their ground state (28 atoms, 36 k-points, 48-point k-mesh for the field's response in a reduced basis, spin-polarised): 39 min on 16 vCPUs (AMD EPYC).", "Together these used 86 vCPU-hours."]}}